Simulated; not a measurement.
{"formula": "Zn2TiO4", "space_group": "Fd-3m", "property": "electronic permittivity and Born charges", "method": {"name": "HSE06 perturbation theory, with the ions held, on the structure from r²SCAN", "program": "dft", "known_error": "In our tests of HSE06 on 19 crystals without moments, the electronic permittivity was typically 2% from the measured one, and at worst 35% too low."}, "notes": ["The indices and the reflectance, at normal incidence, hold well below the gap and above the vibrations, and the polarisability is by Clausius and Mossotti's relation.", "Tensors have x along a and y in the plane of a and b, and a Born tensor is that of the atom at its site's listed position, with a row for each direction of the field.", "The structure's stability wasn't tested in HSE06.", "The remaining notes are on the crystal's structure and ground state.", "In a wide-gap oxide of Ti, V, Nb, Ta, Mo or W, the gap in r²SCAN is typically 0 to 15% below the measured edge of absorption, by our tests."], "caution": "The crystal's structure or ground state is in some doubt; see the notes after the results.", "values": {"electronic_permittivity": 4.24, "refractive_index": 2.06, "principal_refractive_indices": [2.06, 2.06, 2.06], "birefringence": 0.0, "reflectance_below_the_gap": 0.12, "electronic_polarisability_Å3_per_formula_unit": 9.31, "electronic_permittivity_tensor": [[4.24, 0, 0], [0, 4.24, 0], [0, 0, 4.24]], "born_charges_e": [{"site": "Zn", "mean": 2.58, "tensor": [[2.58, -0.29, -0.29], [-0.29, 2.58, -0.29], [-0.29, -0.29, 2.58]]}, {"site": "Ti", "mean": 4.07}, {"site": "O", "mean": -2.31, "tensor": [[-2.31, -0.72, -0.72], [-0.72, -2.31, -0.72], [-0.72, -0.72, -2.31]]}]}, "measured": ["Measured: refractive index 2.17 (at 589 nm)."], "structure": {"origin_choice": 2, "cell": {"a": 8.436}, "sites": [["Zn", "16c", 0, 0, 0], ["Ti", "8b", 0.375, 0.375, 0.375], ["O", "32e", 0.2491, 0.2491, 0.2491]], "relaxed_in": "r²SCAN", "starting_structure": "a calculated one from the Open Quantum Materials Database"}, "ground_state": {"method": "r²SCAN", "program": "dft", "energy_above_hull_meV_per_atom": 52, "magnetic_order": "none"}, "notes_on_the_results": {"notes": ["The remaining notes are on the crystal's structure and ground state.", "Another structure of this formula, a measured one (COD 1544334) in space group P4_322, lies 39 meV per atom below the crystal."]}, "run_times": {"this_property": ["HSE06 single point (14 atoms, 16 k-points): 6 s on 16 vCPUs (Intel Xeon).", "HSE06 DFPT permittivity and Born charges with their ground state (14 atoms, 16 k-points, further k-points of its own for the field's response): 35 s on 16 vCPUs (Intel Xeon).", "Together these used 11 vCPU-minutes."]}}